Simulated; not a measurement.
{"formula": "MoPd12Au3", "space_group": "P4/mmm", "property": "orbital make-up of the electronic states", "method": {"name": "r²SCAN, with Löwdin's projections of the states", "program": "our DFT code", "known_error": "In our tests on 61 crystals, our DFT code and VASP agreed within 0.05 eV on a centre and 1 point on a share nine times in ten, but another choice of orbitals often changes a share by 10 to 60% of itself, and typically moves a centre by 0.1 eV, or by 0.3 for an early metal's d and 0.7 for a metal's p."}, "notes": ["Our DFT code projects the states on free atoms' orbitals, made orthogonal by Löwdin's method, and our own script averages over energy, so counts and shares are approximate.", "A shell's centre is the mean energy of the middle 80% of its filled states, over all its element's atoms, and its marks are the means around their 10% and 90% points. Its count includes its share of the bonds, so a formally empty shell has one too.", "Energies are from the Fermi level, and states are counted down to −12 eV, or −17 for Mo 4d. A shell may have gaps between its marks, so its centre is a mean and needn't be a level. Weight in a distant band can pull a mark far out, and the centre too.", "Densities of states are of both spins, and are converged to about 5%, except beside narrow peaks and in dips. Those at the Fermi level are averaged over about 0.1 eV, so beside a steep edge they take in its tail.", "The rest of the states lies in shells that aren't named, such as most elements' outer s, or in no orbital, as between the atoms. Most metals' empty p shells aren't projected on, so their neighbours' counts and shares take in part of that weight.", "These states are calculated without spin–orbit coupling, which would split Au 5d."], "caution": "The crystal's structure or ground state is in some doubt; see the notes after the results.", "structure": {"cell": {"a": 3.944, "c": 15.807}, "sites": [["Mo", "1a", 0, 0, 0], ["Pd", "1c", 0.5, 0.5, 0], ["Pd", "1d", 0.5, 0.5, 0.5], ["Pd", "2h", 0.5, 0.5, 0.2465], ["Pd", "4i", 0, 0.5, 0.1176], ["Pd", "4i", 0, 0.5, 0.3741], ["Au", "1b", 0, 0, 0.5], ["Au", "2g", 0, 0, 0.2479]], "relaxed_in": "r²SCAN", "starting_structure": "a calculated one from the Alexandria database"}, "values": {"filled_shells": {"Mo 4d": {"electrons_per_atom": 4.9, "centre_eV": -3.2, "lower_mark_eV": -5.5, "upper_mark_eV": -0.5}, "Pd 4d": {"electrons_per_atom": 9.3, "centre_eV": -2.59, "lower_mark_eV": -5.0, "upper_mark_eV": -0.6}, "Au 5d": {"electrons_per_atom": 9.7, "centre_eV": -4.0, "lower_mark_eV": -5.4, "upper_mark_eV": -1.3}}, "states_at_the_fermi_level_per_eV_per_atom": 0.89, "mean_states_per_eV_per_atom_in_ranges_from_the_fermi_level": {"−1.5 to 0 eV": 1.53, "−0.3 to 0 eV": 1.2, "0 to 0.3 eV": 0.7, "0 to 1.5 eV": 0.53}, "shares_at_the_fermi_level_percent": {"Pd 4d": 75, "Mo 4d": 12, "Au 5d": 5, "the rest": 8}, "states_at_the_fermi_level_per_eV_per_atom_of_its_element": {"Mo 4d": 1.67, "Pd 4d": 0.89, "Au 5d": 0.22}}, "ground_state": {"method": "r²SCAN", "program": "our DFT code", "energy_above_hull_meV_per_atom": 21, "magnetic_order": "ferrimagnetic", "kind_of_order_is_decided_in_this_method": false}, "notes_on_the_results": {"notes": ["Within 1.5 eV of the Fermi level the density of states, per eV and atom and averaged over about 0.1 eV, is highest (1.92) at −0.45 eV. Within 1.5 eV of the Fermi level it is lowest (0.22) at +1.35 eV.", "The remaining notes are on the crystal's structure and ground state.", "The magnetic order is undecided, since the lowest states are too close to rank with confidence. DFT often gives a metal weak moments that the real one lacks, so this one's may not be real."]}, "run_times": {"this_property": ["Our DFT code, r²SCAN single point with density of states, 2 runs (16 atoms, 1,445-point k-mesh for the density of states, spin-polarised): 1.8 min (243 k-points) and 3.7 min (784 k-points) on 16 vCPUs (Intel Xeon)."]}}